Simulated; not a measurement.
{"material": "amorphous B₅₃C₂₆H₁₆Si₅ at 2.004 g/cm³", "nominal_atomic_percent": {"B": 53.0, "C": 26.0, "H": 16.0, "Si": 5.0}, "how_its_cells_were_made": "Learned potentials (NEPs) cooled 6 melts of about 114 atoms (starting temperature 3000 to 3300 K) at 6.6 to 120 K/ps, at the stated density. Of several coolings of each, the amorphous one of lowest energy was annealed by the learned potential PET-MAD. The amorphous ones were 6 from NEP89. VASP, in r²SCAN+rVV10 without spin, then relaxed each glass's atoms at 0 K. Springs hindered gas molecules from forming while it was hot. The density is an input. So fast a quench leaves far more dangling bonds than a real film has, and the composition may really crystallise or unmix.", "cell": "Number 4 of 6. One cell's values scatter about the glass's.", "atoms_in_the_cell": {"B": 60, "C": 30, "H": 18, "Si": 6}, "structure": {"method": "A learned potential's quench, last relaxed in r²SCAN+rVV10 by our DFT code.", "cubic_cell_side_angstrom": 9.969, "positions_angstrom": {"B": [[3.25, 1.85, 1.47], [1.41, 4.13, 5.19], [0.81, 6.13, 3.26], [5.7, 9.64, 2.31], [5.64, 5.26, 8.22], [5.05, 4.69, 4.65], [9.72, 9.49, 2.07], [4.5, 5.94, 2.16], [6.62, 5.4, 4.22], [6.36, 7.47, 5.61], [5.72, 3.02, 2.2], [1.89, 8.73, 3.29], [0.8, 4.38, 3.57], [4.96, 1.17, 2.01], [0.24, 8.15, 1.01], [7.47, 3.63, 2.28], [3.02, 6.99, 1.42], [5.47, 5.22, 1.04], [3.98, 0.97, 0.16], [0.31, 5.02, 6.38], [5.09, 6.29, 3.78], [8.67, 8.02, 2.87], [8.15, 9.82, 3.18], [4.44, 0.69, 5.03], [7.0, 8.69, 2.49], [4.58, 3.39, 3.51], [2.78, 1.57, 4.85], [0.54, 2.44, 5.17], [6.97, 9.83, 5.65], [9.44, 6.97, 4.06], [1.82, 8.03, 0.51], [4.52, 6.79, 6.23], [1.72, 3.89, 1.37], [3.77, 5.03, 3.51], [6.47, 6.14, 2.49], [4.14, 6.41, 0.44], [6.4, 4.79, 9.64], [4.3, 6.5, 8.75], [3.02, 9.81, 5.65], [4.87, 8.7, 8.37], [4.13, 8.85, 4.55], [6.3, 5.51, 6.68], [3.93, 1.77, 3.51], [6.55, 3.58, 0.8], [9.14, 5.31, 3.74], [8.82, 5.94, 5.45], [1.64, 7.36, 2.27], [5.74, 1.99, 0.41], [2.2, 5.28, 4.16], [4.69, 0.17, 3.41], [4.24, 4.14, 2.01], [8.17, 1.08, 0.51], [5.67, 9.94, 0.64], [1.21, 9.62, 0.99], [6.5, 0.53, 8.34], [9.59, 4.15, 4.95], [6.3, 3.45, 4.09], [3.56, 8.21, 0.31], [4.58, 4.9, 9.4], [7.2, 5.73, 8.3]], "C": [[4.49, 2.29, 9.27], [7.2, 6.08, 5.53], [1.93, 2.59, 5.71], [8.63, 0.78, 2.0], [0.61, 9.4, 7.72], [6.75, 2.22, 5.0], [2.42, 8.72, 4.72], [6.76, 0.79, 9.87], [7.44, 7.32, 2.02], [6.34, 9.03, 7.93], [5.89, 1.11, 5.74], [8.19, 0.27, 4.78], [5.81, 1.43, 7.27], [4.95, 7.5, 4.84], [3.68, 3.54, 9.57], [7.65, 4.88, 3.15], [3.17, 3.41, 1.03], [0.5, 4.4, 7.83], [4.81, 2.15, 7.84], [4.29, 7.45, 7.62], [9.17, 2.58, 4.59], [6.87, 8.59, 6.56], [9.07, 2.0, 9.56], [4.8, 5.16, 6.19], [4.38, 9.4, 9.78], [8.02, 1.75, 4.89], [0.19, 6.63, 6.29], [0.89, 3.19, 2.45], [0.55, 7.15, 9.74], [1.25, 9.89, 2.54]], "H": [[9.83, 4.81, 8.61], [9.95, 0.1, 8.31], [4.06, 4.61, 6.76], [4.07, 2.6, 7.18], [9.14, 9.84, 5.17], [1.63, 9.53, 8.07], [8.14, 5.07, 8.01], [1.25, 0.49, 0.16], [8.72, 3.03, 9.72], [0.56, 9.7, 6.68], [1.53, 4.66, 8.12], [2.86, 3.59, 8.85], [0.17, 2.0, 9.74], [0.41, 3.32, 7.87], [7.56, 7.3, 0.93], [2.05, 2.56, 6.79], [8.88, 1.83, 8.49], [3.0, 9.8, 6.83]], "Si": [[7.68, 7.7, 8.03], [1.25, 5.87, 0.89], [1.59, 7.03, 5.08], [9.11, 2.48, 2.62], [9.96, 7.67, 7.97], [1.89, 1.6, 2.89]]}}, "density": {"method": "It's an input.", "g_per_cm3": 2.0}, "pressure": {"method": "The static pressure at that density, in r²SCAN+rVV10 by our DFT code.", "known_error": "It was within 1.5 GPa of VASP's in 19 films. It depends on the quench, and isn't a prediction of a deposited film's stress.", "gpa": -3.3}, "thermal_conductivity": {"method": "Calculated by the harmonic theory of Allen and Feldman, in r²SCAN+rVV10 without spin, by our plane-wave PAW DFT code. That relaxed the cell's atoms again at its volume, to 0.003 eV/Å, and found its force constants by perturbation theory, at 500 eV and the k-point (¼, ¼, ¼). They were interpolated to 4×4×4 wavevectors. The long-ranged forces of the Born charges are left out in this cell, where the filled and empty levels at that k-point, which may be a defect's, lie within 0.5 eV, and the levels there are smeared by 0.05 eV. A mode's diffusivity sums its couplings to the others by the heat flux, and we gave that sum's delta function a Gaussian's standard deviation of 1.9 meV, which is four spacings of the lower half of the modes. The modes have Bose–Einstein statistics, and the structure is frozen at every temperature. Anharmonicity, the long free paths of sound waves, any electrons' heat and a film's interfaces are left out.", "known_error": "It failed its check, and can read far too low. For 17 films of silicon nitride, silicon and carbon at room temperature, it gave a median 0.7 of the measured value, and 0.4 to 1.0 for eight in ten. It told them apart no better than one constant does. Hydrogenated silicon came out at a third of the measured value, and a bulk diamond-like carbon at under a tenth. Three carbon films read 0.8 to 1.5 at room temperature, and 0.4 to 0.9 at 100 K.", "cautions": ["Some of these results are doubtful; see the notes after them."], "at_300_k_w_per_m_k": 1.1, "along_x_y_and_z_at_300_k_w_per_m_k": [1.0, 1.2, 1.1], "by_temperature_w_per_m_k": {"100 K": 0.388, "150 K": 0.63, "200 K": 0.83, "250 K": 0.985, "300 K": 1.1, "400 K": 1.26, "500 K": 1.35, "600 K": 1.41}, "notes_on_the_results": {"cautions": ["In this cell, halving or doubling the Gaussian changes the value at 100 K by 15%."]}}, "run_times": ["r²SCAN+rVV10 relaxation, perturbation theory and Allen–Feldman sums in our DFT code (114 atoms): 347 s on 16 vCPUs (AMD EPYC)."]}